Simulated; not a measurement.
{"formula": "ZrGeF6", "space_group": "P2/c", "property": "Seebeck coefficient against doping and temperature", "of": {"carriers": "holes"}, "method": {"name": "Boltzmann equation at a constant relaxation time, on HSE06's bands with spin–orbit coupling, as our own script fitted them to its levels and r²SCAN's", "program": "The DFT code and BoltzTraP2 26.3.1", "known_error": "In our only tests with gaps over 1 eV in r²SCAN, on three oxides and TiCoSb, whose gaps reach 2.2 eV, it fell short of all 14 measured coefficients, typically by a third."}, "notes": ["BoltzTraP2 interpolated the bands from 137 k-points that symmetry leaves distinct, and misses further points near the edges by about 1 meV.", "Each mass is that of one parabolic band with as many holes and the same conductivity or Seebeck coefficient.", "The values without an axis are for grains of all orientations side by side. In so low a symmetry the axes are the conductivity's principal ones, which are found anew at each doping and temperature.", "While one sign of carrier conducts, the coefficient depends on how the relaxation time changes with energy, and not on its length. The second set of values has scattering in proportion to the density of states, which in doped crystals missed measurements by more, nearly always falling short, and sometimes had the wrong sign.", "Doping only moves the Fermi level in the static crystal's bands, which is crude at 10²¹ per cm³. Phonon drag and polarons are left out, and whether the crystal can be so doped or so heated isn't calculated.", "The remaining notes are on the crystal's structure and ground state.", "The gap of a halide in r²SCAN+rVV10 is typically 25 to 35% too narrow, by our tests."], "caution": "Some of these results are doubtful; see the notes after them.", "values": {"net_doping_per_cm3": [1e+18, 1e+19, 1e+20, 1e+21], "seebeck_coefficient_microvolt_per_K": {"300 K": [628, 431, 245, 108], "600 K": [741, 543, 346, 163], "900 K": [786, 587, 390, 196]}, "seebeck_coefficient_with_scattering_by_density_of_states_microvolt_per_K": {"300 K": [535, 338, 151, 25], "600 K": [651, 452, 258, 89], "900 K": [718, 520, 323, 140]}, "seebeck_coefficient_by_axis_microvolt_per_K": {"best conducting": {"300 K": [620, 423, 236, 98], "600 K": [734, 536, 340, 159], "900 K": [784, 586, 388, 196]}, "second": {"300 K": [640, 443, 259, 124], "600 K": [755, 557, 361, 174], "900 K": [794, 595, 397, 201]}, "third": {"300 K": [631, 434, 249, 109], "600 K": [738, 540, 344, 156], "900 K": [779, 581, 383, 187]}}, "conductivity_over_relaxation_time_1e18_per_ohm_m_s": {"300 K": [0.011, 0.11, 1.1, 8.1], "600 K": [0.0075, 0.074, 0.73, 6.2], "900 K": [0.0054, 0.054, 0.54, 4.8]}, "conductivity_over_relaxation_time_by_axis_1e18_per_ohm_m_s": {"best conducting": {"300 K": [0.018, 0.18, 1.7, 12], "600 K": [0.011, 0.11, 1.1, 8.8], "900 K": [0.0079, 0.079, 0.78, 6.9]}, "second": {"300 K": [0.0082, 0.082, 0.8, 6.8], "600 K": [0.0062, 0.062, 0.61, 5.5], "900 K": [0.0048, 0.048, 0.47, 4.3]}, "third": {"300 K": [0.0077, 0.076, 0.73, 5.9], "600 K": [0.0052, 0.051, 0.5, 4.3], "900 K": [0.0037, 0.037, 0.36, 3.2]}}, "fermi_level_below_the_valence_band_top_eV": {"300 K": [-0.12, -0.06, 0.01, 0.1], "600 K": [-0.32, -0.2, -0.08, 0.06], "900 K": [-0.54, -0.36, -0.18, 0.01]}, "conductivity_mass_in_electron_masses": {"300 K": [2.5, 2.5, 2.6, 3.5], "600 K": [3.8, 3.8, 3.9, 4.6], "900 K": [5.2, 5.2, 5.2, 5.9]}, "seebeck_mass_in_electron_masses": {"300 K": [2.8, 2.9, 3.0, 3.9], "600 K": [3.4, 3.4, 3.4, 3.4], "900 K": [3.2, 3.2, 3.2, 3.1]}, "highest_power_factor_over_relaxation_time_1e10_W_per_m_K2_s": {"300 K": 9.7, "600 K": 17, "900 K": 18}, "doping_at_that_power_factor_per_cm3": {"300 K": 7e+20, "600 K": 9e+20, "900 K": 1e+21}, "seebeck_coefficient_at_that_power_factor_microvolt_per_K": {"300 K": 126, "600 K": 175, "900 K": 196}, "gap_of_these_bands_eV": 5.8}, "structure": {"cell": {"a": 6.422, "b": 5.195, "c": 7.114, "beta": 118.74}, "sites": [["Zr", "2e", 0, 0.0363, 0.25], ["Ge", "2f", 0.5, 0.5902, 0.25], ["F", "4g", 0.105, 0.1963, 0.0173], ["F", "4g", 0.2424, 0.3112, 0.4174], ["F", "4g", 0.3256, 0.15, 0.8053]], "relaxed_in": "r²SCAN+rVV10", "starting_structure": "a guess, made by putting other elements into another crystal's structure, and relaxing or resizing it with learned potentials"}, "ground_state": {"method": "r²SCAN+rVV10", "program": "dft", "energy_above_hull_meV_per_atom": 18, "magnetic_order": "none"}, "notes_on_the_results": {"notes": ["The bands are r²SCAN's, corrected by a fit to HSE06's own levels at 41 k-points. Near the edges the fit misses a point that is left out of it by about 1 meV, on average.", "The bands have a gap of 5.80 eV, against a gap of 4.84 eV in r²SCAN with spin–orbit coupling.", "Within 0.3 eV of their top, the valence bands have maxima at the zone-boundary point k = (0.5, 0.5, 0) (one valley) and at Γ (one valley, 0.07 eV lower). Here k is in the reciprocal axes of the conventional cell. Valleys with a barrier of under 15 meV between them count as one.", "The highest power factor is sought among the dopings of 10¹⁷ to 10²¹ per cm³ that give the coefficient the carriers' own sign, and leave the Fermi level within 0.5 eV of the gap. At 900 K it is still rising at one of those limits.", "The remaining notes are on the crystal's structure and ground state.", "An estimate puts this formula's other structure higher. It rests on a stored DFT result in the DFT code's r²SCAN, shifted by a fit to the scale of the DFT code's r²SCAN+rVV10. Only the shift depends on a structure that a learned potential relaxed."]}, "run_times": {"this_property": ["r²SCAN single point (16 atoms, 48 k-points): 9 s on 4 vCPUs (AMD EPYC).", "r²SCAN single point (16 atoms, 192 k-points): 7 s on 16 vCPUs (AMD EPYC).", "r²SCAN single point with band energies (16 atoms, 48 k-points, bands at 104 k-points): 9 s on 16 vCPUs (AMD EPYC).", "r²SCAN single point with band energies (16 atoms, 48 k-points, bands at 18 k-points): 10 s on 4 vCPUs (AMD EPYC).", "r²SCAN+SOC single point with band energies, 4 runs (16 atoms, 48 k-points): from 10 s (bands at 11 k-points) to 84 s (bands at 105 k-points) on 16 vCPUs, summing to 2.0 min.", "Gaussian-process model of a hybrid's correction to the bands, 3 runs: 1 s each on 4 vCPUs (AMD EPYC), summing to 3 s.", "HSE06+SOC single point with band energies, 2 runs (16 atoms, 24 k-points, light settings): 85 s (bands at 12 k-points) and 4.2 min (bands at 18 k-points) on 16 vCPUs.", "BoltzTraP2, band interpolation and Boltzmann transport (16 atoms, 8 bands, 137 irreducible k-points): 4 s on 4 vCPUs (AMD EPYC).", "BoltzTraP2, band interpolation and search for valleys (16 atoms, 8 bands, 137 irreducible k-points): 3 s on 4 vCPUs (AMD EPYC).", "Together these used 2.1 vCPU-hours."]}}